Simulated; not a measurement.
{"formula": "P2SeO7", "space_group": "Pa-3", "property": "infrared spectrum", "method": {"name": "r²SCAN, from the harmonic vibrations at Γ and the Born charges", "program": "dft", "known_error": "In our tests of r²SCAN on 200 measured infrared and Raman lines of 41 crystals, half of the frequencies were within 1.6% and nine in ten within 7%, soft ones worst, but no intensity was compared with a measurement."}, "notes": ["By symmetry, the optical modes are 4Ag + 4Eg + 12Tg, seen in Raman spectra alone; 17Tu, seen in infrared spectra alone; and 6Au + 6Eu, seen in neither.", "Only a few kinds of bond are examined in naming a mode's motion, so it may also stretch others.", "The lines are at their harmonic, transverse frequencies, and a negative one is imaginary. Stability away from Γ wasn't calculated. Intensities are areas, averaged over directions and for a mole of the formula as it's written. A relative one has the largest as 100, and is null where symmetry forbids the line. Only the main shares of the kinetic energy are given.", "The remaining notes are on the crystal's structure and ground state.", "The gap in r²SCAN is typically 20 to 30% too narrow, by our tests."], "values": {"infrared_active_lines": 17, "strongest_line_cm-1": null, "as_calculated_for_the_unstable_structure": {"strongest_line_cm-1": 983, "its_intensity_km_per_mol": 9240, "total_intensity_km_per_mol": 18567, "highest_polar_longitudinal_frequency_cm-1": 1218, "lines": [{"frequency_cm-1": -153, "symmetry": "Tu", "relative_intensity": 0, "raman_active": false, "kinetic_energy": "O 59%, Se 34%"}, {"frequency_cm-1": -143, "symmetry": "Eu", "relative_intensity": null, "raman_active": false, "kinetic_energy": "O 70%, Se 16%", "motion": "shifts P₂O₇ groups"}, {"frequency_cm-1": -80, "symmetry": "Tu", "relative_intensity": 11, "raman_active": false, "kinetic_energy": "O 86%", "motion": "bends P₂O₇ groups"}, {"frequency_cm-1": -66, "symmetry": "Tu", "relative_intensity": 0, "raman_active": false, "kinetic_energy": "O 91%", "motion": "bends P₂O₇ groups"}, {"frequency_cm-1": -50, "symmetry": "Au", "relative_intensity": null, "raman_active": false, "kinetic_energy": "O 60%, Se 38%", "motion": "bends P₂O₇ groups"}, {"frequency_cm-1": 31, "symmetry": "Tu", "relative_intensity": 5, "raman_active": false, "kinetic_energy": "O 69%, Se 22%", "motion": "bends P₂O₇ groups"}, {"frequency_cm-1": 64, "symmetry": "Au", "relative_intensity": null, "raman_active": false, "kinetic_energy": "O 68%, P 32%", "motion": "shifts P₂O₇ groups"}, {"frequency_cm-1": 72, "symmetry": "Tg", "relative_intensity": null, "raman_active": true, "kinetic_energy": "O 99%", "motion": "turns P₂O₇ groups"}, {"frequency_cm-1": 90, "symmetry": "Eu", "relative_intensity": null, "raman_active": false, "kinetic_energy": "O 70%, Se 28%"}, {"frequency_cm-1": 109, "symmetry": "Tu", "relative_intensity": 12, "raman_active": false, "kinetic_energy": "O 81%"}, {"frequency_cm-1": 146, "symmetry": "Tu", "relative_intensity": 9, "raman_active": false, "kinetic_energy": "Se 53%, O 30%, P 17%"}, {"frequency_cm-1": 150, "symmetry": "Eu", "relative_intensity": null, "raman_active": false, "kinetic_energy": "Se 50%, O 38%"}, {"frequency_cm-1": 185, "symmetry": "Tu", "relative_intensity": 8, "raman_active": false, "kinetic_energy": "Se 48%, O 36%, P 16%"}, {"frequency_cm-1": 187, "symmetry": "Tg", "relative_intensity": null, "raman_active": true, "kinetic_energy": "O 93%", "motion": "turns P₂O₇ groups"}, {"frequency_cm-1": 193, "symmetry": "Ag", "relative_intensity": null, "raman_active": true, "kinetic_energy": "O 98%", "motion": "turns P₂O₇ groups"}, {"frequency_cm-1": 195, "symmetry": "Eg", "relative_intensity": null, "raman_active": true, "kinetic_energy": "O 86%", "motion": "turns P₂O₇ groups"}, {"frequency_cm-1": 217, "symmetry": "Tg", "relative_intensity": null, "raman_active": true, "kinetic_energy": "O 90%", "motion": "turns P₂O₇ groups"}, {"frequency_cm-1": 237, "symmetry": "Tu", "relative_intensity": 11, "raman_active": false, "kinetic_energy": "Se 65%, O 31%"}, {"frequency_cm-1": 256, "symmetry": "Au", "relative_intensity": null, "raman_active": false, "kinetic_energy": "Se 50%, O 46%"}, {"frequency_cm-1": 264, "symmetry": "Tg", "relative_intensity": null, "raman_active": true, "kinetic_energy": "O 90%", "motion": "bends P₂O₇ groups"}, {"frequency_cm-1": 276, "symmetry": "Ag", "relative_intensity": null, "raman_active": true, "kinetic_energy": "O 92%", "motion": "bends P₂O₇ groups"}, {"frequency_cm-1": 286, "symmetry": "Eg", "relative_intensity": null, "raman_active": true, "kinetic_energy": "O 95%", "motion": "bends P₂O₇ groups"}, {"frequency_cm-1": 317, "symmetry": "Tg", "relative_intensity": null, "raman_active": true, "kinetic_energy": "O 89%", "motion": "bends P₂O₇ groups"}, {"frequency_cm-1": 329, "symmetry": "Tg", "relative_intensity": null, "raman_active": true, "kinetic_energy": "O 87%", "motion": "bends P₂O₇ groups"}, {"frequency_cm-1": 354, "symmetry": "Tu", "relative_intensity": 0, "raman_active": false, "kinetic_energy": "O 99%", "motion": "bends P₂O₇ groups"}, {"frequency_cm-1": 355, "symmetry": "Eu", "relative_intensity": null, "raman_active": false, "kinetic_energy": "O 99%", "motion": "bends P₂O₇ groups"}, {"frequency_cm-1": 370, "symmetry": "Tu", "relative_intensity": 0, "raman_active": false, "kinetic_energy": "O 98%", "motion": "bends P₂O₇ groups"}, {"frequency_cm-1": 481, "symmetry": "Au", "relative_intensity": null, "raman_active": false, "kinetic_energy": "P 45%, O 45%", "motion": "bends P₂O₇ groups"}, {"frequency_cm-1": 483, "symmetry": "Tu", "relative_intensity": 4, "raman_active": false, "kinetic_energy": "O 51%, P 40%", "motion": "bends P₂O₇ groups"}, {"frequency_cm-1": 497, "symmetry": "Eg", "relative_intensity": null, "raman_active": true, "kinetic_energy": "O 58%, P 42%", "motion": "bends P₂O₇ groups"}, {"frequency_cm-1": 504, "symmetry": "Tu", "relative_intensity": 2, "raman_active": false, "kinetic_energy": "O 72%, P 25%", "motion": "bends P₂O₇ groups"}, {"frequency_cm-1": 505, "symmetry": "Tg", "relative_intensity": null, "raman_active": true, "kinetic_energy": "O 62%, P 38%", "motion": "bends P₂O₇ groups"}, {"frequency_cm-1": 519, "symmetry": "Tg", "relative_intensity": null, "raman_active": true, "kinetic_energy": "O 54%, P 46%", "motion": "bends P₂O₇ groups"}, {"frequency_cm-1": 526, "symmetry": "Eu", "relative_intensity": null, "raman_active": false, "kinetic_energy": "O 75%, P 22%", "motion": "bends P₂O₇ groups"}, {"frequency_cm-1": 539, "symmetry": "Tu", "relative_intensity": 0, "raman_active": false, "kinetic_energy": "O 72%, P 22%", "motion": "bends P₂O₇ groups"}, {"frequency_cm-1": 668, "symmetry": "Ag", "relative_intensity": null, "raman_active": true, "kinetic_energy": "P 76%, O 24%", "motion": "stretches P–O symmetrically"}, {"frequency_cm-1": 674, "symmetry": "Tg", "relative_intensity": null, "raman_active": true, "kinetic_energy": "P 72%, O 28%", "motion": "stretches P–O symmetrically"}, {"frequency_cm-1": 913, "symmetry": "Tu", "relative_intensity": 18, "raman_active": false, "kinetic_energy": "O 84%, P 16%", "motion": "stretches P–O"}, {"frequency_cm-1": 929, "symmetry": "Au", "relative_intensity": null, "raman_active": false, "kinetic_energy": "O 84%, P 15%", "motion": "stretches P–O"}, {"frequency_cm-1": 983, "symmetry": "Tu", "relative_intensity": 100, "raman_active": false, "kinetic_energy": "P 49%, O 49%", "motion": "stretches P–O antisymmetrically"}, {"frequency_cm-1": 985, "symmetry": "Eu", "relative_intensity": null, "raman_active": false, "kinetic_energy": "P 50%, O 49%", "motion": "stretches P–O antisymmetrically"}, {"frequency_cm-1": 1014, "symmetry": "Tu", "relative_intensity": 16, "raman_active": false, "kinetic_energy": "O 51%, P 47%", "motion": "stretches P–O antisymmetrically"}, {"frequency_cm-1": 1061, "symmetry": "Eg", "relative_intensity": null, "raman_active": true, "kinetic_energy": "O 61%, P 39%", "motion": "stretches P–O antisymmetrically"}, {"frequency_cm-1": 1064, "symmetry": "Tg", "relative_intensity": null, "raman_active": true, "kinetic_energy": "O 60%, P 40%", "motion": "stretches P–O antisymmetrically"}, {"frequency_cm-1": 1093, "symmetry": "Tg", "relative_intensity": null, "raman_active": true, "kinetic_energy": "O 82%, P 18%", "motion": "stretches P–O symmetrically"}, {"frequency_cm-1": 1095, "symmetry": "Au", "relative_intensity": null, "raman_active": false, "kinetic_energy": "O 97%", "motion": "stretches P–O antisymmetrically"}, {"frequency_cm-1": 1099, "symmetry": "Tu", "relative_intensity": 4, "raman_active": false, "kinetic_energy": "O 96%", "motion": "stretches P–O antisymmetrically"}, {"frequency_cm-1": 1126, "symmetry": "Ag", "relative_intensity": null, "raman_active": true, "kinetic_energy": "O 86%", "motion": "stretches P–O symmetrically"}, {"frequency_cm-1": 1230, "symmetry": "Tg", "relative_intensity": null, "raman_active": true, "kinetic_energy": "O 65%, P 35%", "motion": "stretches P–O antisymmetrically"}]}}, "structure": {"cell": {"a": 8.154}, "sites": [["P", "8c", 0.3876, 0.3876, 0.3876], ["Se", "4a", 0, 0, 0], ["O", "4b", 0.5, 0.5, 0.5], ["O", "24d", 0.0462, 0.7141, 0.3903]], "relaxed_in": "r²SCAN", "starting_structure": "a calculated one from the Open Quantum Materials Database"}, "ground_state": {"method": "r²SCAN", "program": "dft", "energy_above_hull_meV_per_atom": 114, "magnetic_order": "none"}, "notes_on_the_results": {"notes": ["No line or strength counts as a value, since the structure is unstable.", "The Born charges, as means over directions and each element's atoms, are 4.91 for P, 6.74 for Se and −2.37 for O. A line's dipole needn't follow from the mean Born charges, since their principal values run from −5.23 to −0.86 for O.", "An imaginary frequency means that in r²SCAN the crystal would distort along that vibration. Moving the atoms along the vibration at 153i cm⁻¹ would lower the space group to Pca2_1 or R3, or further, depending on how its components are combined."]}, "run_times": {"this_property": ["r²SCAN DFPT Γ-point phonons, permittivity and Born charges with their ground state (40 atoms, 3×3×3 k-mesh, further k-points of its own for the field's response): 2.2 min on 16 vCPUs (Intel Xeon)."]}}